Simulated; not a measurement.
{"film": "amorphous In–Sn–Zn oxide (In:Sn:Zn = 1:1:1)", "defect": "one added H", "series": "Added H atoms in amorphous In–Sn–Zn oxide (In:Sn:Zn = 1:1:1), from site to site", "method": "Plane-wave PAW DFT in our DFT code, at the one k-point (¼, ¼, ¼) and at the film's own fixed lattice. r²SCAN found the structures, with the middle of a smooth cutoff at 330 eV in the searches and then at 540 eV. HSE06, DD-PBE0 and HISS are single points at those structures, at 510 eV. DD-PBE0 has 1/ε∞ = 0.256 of exact exchange, by the film's calculated ε∞, and HISS is a double range-separated hybrid. An even number of electrons was relaxed without spin, and then tested for a lower magnetic state in r²SCAN, but in the hybrids only at saddles with a narrow gap. \"HSE06, relaxed\" is no single point, but has each structure converged again in HSE06. At each charge DFT relaxed starting structures about the site, and for a full shell that stayed there a learned potential proposed more. The lowest form at the site was taken, which needn't be the lowest in the cell. Where hops were searched, it then settled, step by step, into any lower minimum that it reaches with its electrons kept, either over less than 0.2 eV or, if that minimum is no hop away, by a way no higher than its lowest hop. Values are for the settled form unless they say otherwise. H was searched throughout one sphere, of radius 3.5 Å about an O, so its forms lie at different places. At +1 it's a hydroxyl. At −1 it was searched as H⁻ on metal, and separately as a hydroxyl beside two electrons that metals trap within 4.2 Å of the H, and a level takes the lower of those in each method unless it says otherwise. That second search mostly began by drawing two metals together as the O between them made way, or by making room for a lone pair on any Sn, Sb or Ge. It had no learned potential, hops or settling, so how fast its form arises is unknown, and charge 0 wasn't started from it. A hop moves an O or H by over 1.5 Å to another site, or changes what an H is bonded to. It keeps any trapped electrons at every minimum and saddle on its way, and in r²SCAN has a barrier back of at least 0.15 eV. Its barrier is r²SCAN's highest saddle over the start, with no zero-point energy or correction for images. Where it has several, those within 0.1 eV of that one were tested too, and some lower ones, as where its prefactor is large. Its rate adds the waiting time over any of them that lengthens the wait by a quarter or more in some method. An untested one may still be the slowest. A rate is along that one way, and counts no time in any minimum but the start. A hop's end may fall further. A single hop may be undone, so these aren't the activation energies of diffusion. Climbing-image nudged elastic bands (NEBs) ran towards the likeliest neighbouring minima. A saddle was sought at each hump, and any that converged was relaxed down both sides, until saddles, or NEBs with no hump, joined the two ends, or a few rounds had run. The lowest hops found are given, with each sort of end in turn. Rates are from harmonic transition-state theory with quantum modes and no thermal expansion, times Skodje and Truhlar's tunnelling factor for a parabolic barrier. A prefactor is one saddle's rate divided by exp(−barrier/kT), so it includes the zero-point energy, which the barrier leaves out. Every method's rate has r²SCAN's prefactor, in which any other mode within 15 cm⁻¹ of zero counts as 15. The modes are the whole cell's, at the lower cutoff. Structures and charges are r²SCAN's. A metal counts as bonded to O and to H within 2.65 and 2.45 Å for In, 2.6 and 2.35 Å for Sn and 2.5 and 2.25 Å for Zn. A bond to O is broken or made if it passes that by 0.15 Å on both sides. Coordinates are in Å from the O, the vacant site, the H or the middle of two H.", "film's_making": "The film is modelled by 6 cubic and periodic cells of 150 atoms, with no surface and no hydrogen of their own. They're fully oxidised (In at +3, Sn at +4, Zn at +2), so no cation dopes them, and they have no carriers. A learned potential cooled each from a melt, at 30 K/ps from 1,900 to 700 K, at no pressure. Its cations began mixed at random, and cells so small can't show whether they would separate. 1 more of this film's cells was dropped for beginning to crystallise. r²SCAN relaxed the cells to zero pressure, though a cube keeps a shear stress, mostly of 1 to 2 GPa, and aged them: it put a vacancy (neutral, and +2) or a proton at each O, or a hydride beside each metal atom, relaxed, undid that and relaxed again, and kept forms that were over 0.04 eV lower with no O–O or metal–metal bond. A wider search can still find lower ones. A sputtered or ALD film isn't made so, and its structure may differ.", "known_errors": "A random sample of defects was repeated, across some tens of amorphous oxides of In or Sn with various other cations. At the same structures, 55 r²SCAN barriers differed in VASP by 0.04 eV (root mean square; 5% of their mean). Against the RPA at the same structures, 227 barriers differed by 14% of their mean in r²SCAN, 8% in HSE06, 7% in DD-PBE0 and 18% in HISS (root mean squares). On average r²SCAN's were 7% lower, and HISS's 7% higher. The following tests are of the same methods in amorphous In–Ga–Zn oxides, and not in this film. At 34 sites r²SCAN's search was repeated with twice the effort and another seed. Of their 50 lowest barriers, 37 stayed within 0.05 eV. The rest moved by a median of 24%, and three several-fold, mostly as the defect began in another form. At the full cutoff and with opposite finite differences, 12 hops' r²SCAN prefactors moved by 0.08 of a decade (root mean square; 20%), but the harmonic approximation itself wasn't tested. Converged again in cells eight times as large, in r²SCAN at the lower cutoff, 61 barriers moved by 0.10 eV (root mean square; 12% of their mean), and most where the defect rearranges the film widely. Nine more had saddles whose filled level lay over r²SCAN's conduction edge or within 0.3 eV of it, and at least four of those ionised. Even with their electrons kept at the defect, the nine fell by 25% on average (17% in HSE06 at those structures), and two by over 75%. ", "lab_check": "Nothing that this method gives for defects in this film has been checked against measurements. Against six measured amorphous oxides with Sn or Mg, HSE06's gaps were on average 31% too narrow, and HISS's and DD-PBE0's 12 and 15% off (root mean squares). What follows is of the same method in oxides of In, Ga and Zn alone. We found no measurement of single hops in a film, or of H⁻'s, so only H⁺'s long-range diffusion was tested. For H⁺ in crystalline In₂O₃, HSE06's diffusivity at 450 °C was 6 times the measured one, within our bar of 30 times, but its activation energy was 44% (0.21 eV) too high, which misses our bar of 25%. In amorphous InGaZnO₄, HSE06's diffusivity (a geometric mean of eight cells) was off from four measured ones by a factor of 12 (from the logarithms' root mean square), within the bar of 30, being about 12 times too low at 100 °C and 19 times too high at 400. Its activation energy was 54% (0.44 eV) over the slope through those four, which misses the bar of 25%, and the other methods' were 46 to 68% over. The search was widened after the first comparison, in which HSE06 had a factor of 14 and 61%. The four are from one study, by way of a later paper's figure, of films rich in H whose ratio we took to be 1:1:1, and don't lie on one line: deuterium's slope up to 200 °C is 0.89 eV, and H's from 300 °C is 1.29. In crystalline ZnO, where we set no bar as measured slopes disagree, HSE06's diffusivity at 300 °C was about 85 times two measured ones, which traps may lower. Models of films' anneals and transistors' drift that were built on like calculations have missed their tests against measurements.", "cell": {"atoms": "In20 Sn20 Zn20 O90", "side_Å": 12.36, "film's_density_g/cm³": 6.49}, "site": "cell 3, site 120, an O that was chosen at random, apart from its cell's others", "charges": [{"charge": "+1", "start": {"hydrogen_is": "a hydroxyl", "hydrogen": [{"nearest_O_Å": 0.976, "next_O_Å": 2.22, "between_those_O_Å": 2.8, "nearest_O's_metals": "Zn at 1.98 Å (4 O), Zn at 2.09 Å (5 O), In at 2.27 Å (7 O)", "Bader_charge_e": 0.59}]}, "search": "49 relaxations at neighbouring places, 76 NEBs and 87 saddles", "hops": [{"hop": "the proton moves to another O", "saddles_on_the_way": 1, "H_moves_Å": [2.51], "film's_change": {"furthest_move": "O by 0.74 Å", "move_over_0.5_Å": "1 O", "bonds_made": "1 Zn–O"}, "saddle": {"its_unstable_mode_moves_most": "H", "hydrogen": [{"nearest_O_Å": 1.196, "next_O_Å": 1.23, "between_those_O_Å": 2.39, "nearest_O's_metals": "Zn at 1.96 Å (4 O), Zn at 2.10 Å (5 O), In at 2.26 Å (7 O)", "Bader_charge_e": 0.61}], "atoms_within_3.5_Å_of_the_moving_H_xyz": "H 0.00 0.00 0.00; O -0.98 -0.19 0.65; O 0.75 0.48 -0.85; In -1.53 -0.46 -1.52; Zn 0.10 0.02 2.27; Zn -0.64 2.31 0.30; O 0.82 1.80 1.76; O -1.79 1.83 -1.25; In 2.21 1.92 0.00; O -1.28 -2.53 -1.26; In 1.49 0.40 -2.77; Zn -2.91 -0.94 1.03; O 3.12 0.13 0.85; O 0.02 -1.14 -3.16; O 1.58 -1.32 2.67", "imaginary_wavenumber_cm⁻¹": 860}, "end": {"hydrogen_is": "a hydroxyl", "hydrogen": [{"nearest_O_Å": 0.971, "next_O_Å": 2.25, "between_those_O_Å": 2.79, "nearest_O's_metals": "In at 2.11 Å (5 O), In at 2.34 Å (6 O), In at 2.46 Å (7 O)", "Bader_charge_e": 0.6}]}, "end_over_the_start_eV": {"r²SCAN": -0.05, "HSE06": 0.0, "DD-PBE0": 0.0, "HISS": 0.06, "HSE06, relaxed": -0.01}, "barrier_eV": {"r²SCAN": 0.52, "HSE06": 0.54, "DD-PBE0": 0.54, "HISS": 0.59, "HSE06, relaxed": 0.53}, "barrier's_range_across_methods": {"eV": 0.07, "percent_of_their_mean": 13}, "zero-point_change_eV": -0.15, "rates": {"100 °C": {"prefactor_THz": 1400.0, "log10_of_the_rate_per_second": {"r²SCAN": 8.1, "HSE06": 7.9, "DD-PBE0": 7.8, "HISS": 7.2, "HSE06, relaxed": 8.0}, "range_in_decades": 1.0, "H's_rate_over_D's": 5.2}, "250 °C": {"prefactor_THz": 360.0, "log10_of_the_rate_per_second": {"r²SCAN": 9.6, "HSE06": 9.4, "DD-PBE0": 9.3, "HISS": 8.9, "HSE06, relaxed": 9.5}, "range_in_decades": 0.7, "H's_rate_over_D's": 3.2}, "400 °C": {"prefactor_THz": 180.0, "log10_of_the_rate_per_second": {"r²SCAN": 10.4, "HSE06": 10.2, "DD-PBE0": 10.2, "HISS": 9.8, "HSE06, relaxed": 10.3}, "range_in_decades": 0.5, "H's_rate_over_D's": 2.5}}}, {"hop": "the proton moves to another O", "saddles_on_the_way": 1, "H_moves_Å": [1.07], "film's_change": {"furthest_move": "O by 0.82 Å", "move_over_0.5_Å": "2 O", "bonds_made": "1 Sn–O and 1 Zn–O"}, "saddle": {"its_unstable_mode_moves_most": "H", "hydrogen": [{"nearest_O_Å": 1.182, "next_O_Å": 1.29, "between_those_O_Å": 2.39, "nearest_O's_metals": "Sn at 2.07 Å (6 O), Sn at 2.19 Å (6 O), In at 2.24 Å (7 O)", "Bader_charge_e": 0.61}], "atoms_within_3.5_Å_of_the_moving_H_xyz": "H 0.00 0.00 0.00; O -0.15 -0.61 -1.00; O -0.14 1.08 0.69; In -0.33 1.59 -1.44; O -1.84 -1.11 1.09; Zn -2.09 0.89 1.03; O 1.40 -1.96 0.69; Zn -0.08 -1.71 1.94; O -2.46 0.66 -0.98; Sn -2.18 -1.42 -0.92; Sn 1.02 -2.30 -1.26; Zn 1.04 1.79 2.04; O 1.66 2.42 -1.04; O 1.00 0.70 -3.18; O -1.03 -2.99 -1.50", "imaginary_wavenumber_cm⁻¹": 998}, "end": {"hydrogen_is": "a hydroxyl", "hydrogen": [{"nearest_O_Å": 0.972, "next_O_Å": 1.98, "between_those_O_Å": 2.58, "nearest_O's_metals": "Sn at 2.19 Å (6 O), In at 2.21 Å (7 O), Sn at 2.34 Å (6 O)", "Bader_charge_e": 0.59}]}, "end_over_the_start_eV": {"r²SCAN": 0.31, "HSE06": 0.39, "DD-PBE0": 0.39, "HISS": 0.48, "HSE06, relaxed": 0.38}, "barrier_eV": {"r²SCAN": 0.54, "HSE06": 0.57, "DD-PBE0": 0.58, "HISS": 0.66, "HSE06, relaxed": 0.56}, "barrier's_range_across_methods": {"eV": 0.12, "percent_of_their_mean": 21}, "zero-point_change_eV": -0.12, "rates": {"100 °C": {"prefactor_THz": 320.0, "log10_of_the_rate_per_second": {"r²SCAN": 7.2, "HSE06": 6.8, "DD-PBE0": 6.7, "HISS": 5.6, "HSE06, relaxed": 6.9}, "range_in_decades": 1.6, "H's_rate_over_D's": 4.6}, "250 °C": {"prefactor_THz": 91.0, "log10_of_the_rate_per_second": {"r²SCAN": 8.8, "HSE06": 8.5, "DD-PBE0": 8.4, "HISS": 7.6, "HSE06, relaxed": 8.5}, "range_in_decades": 1.2, "H's_rate_over_D's": 3.0}, "400 °C": {"prefactor_THz": 48.0, "log10_of_the_rate_per_second": {"r²SCAN": 9.7, "HSE06": 9.4, "DD-PBE0": 9.3, "HISS": 8.7, "HSE06, relaxed": 9.5}, "range_in_decades": 0.9, "H's_rate_over_D's": 2.4}}}], "notes": ["The search ended while the defect was still finding lower forms, so few of this one's hops were tried."]}, {"charge": "−1", "start": {"hydrogen_is": "H on metal", "hydrogen": [{"nearest_O_Å": 2.65, "its_metals": "Zn at 1.64 Å (3 O), Zn at 1.89 Å (4 O), In at 2.42 Å (6 O)", "Bader_charge_e": -0.46}]}, "search": "60 relaxations at neighbouring places, 14 NEBs and 20 saddles", "ionising": "It can give electrons to the conduction band, as it becomes a hydroxyl. In r²SCAN the lowest such way found has its top 1.79 eV over the start. That is only an upper bound, and has no rate, since the band lies well over its true edge at this k-point.", "hops": [{"hop": "H moves among the metals", "saddles_on_the_way": 2, "at_the_highest": "a rearrangement on the way", "H_moves_Å": [1.66], "film's_change": {"furthest_move": "O by 2.18 Å", "move_over_0.5_Å": "5 O, 1 Zn, 1 In and 2 Sn", "bonds_broken": "4 In–O, 2 Sn–O and 3 Zn–O", "bonds_made": "2 In–O, 1 Sn–O and 4 Zn–O"}, "saddle": {"its_unstable_mode_moves_most": "O", "hydrogen": [{"nearest_O_Å": 2.599, "its_metals": "Zn at 1.63 Å (3 O), Zn at 1.67 Å (5 O)", "Bader_charge_e": -0.42}], "moving_O's_metals": "Zn at 1.89 Å (3 O), Zn at 1.91 Å (4 O), Sn at 2.09 Å (6 O)", "atoms_within_3.5_Å_of_the_moving_O_xyz": "O 0.00 0.00 0.00; Zn 1.07 -1.37 0.73; Zn 0.67 1.21 -1.31; Sn -1.76 0.65 0.92; O -0.59 2.39 0.67; O -2.59 0.16 -0.93; H 0.59 -2.71 -0.05; O -2.25 -1.31 1.29; Zn 1.42 2.20 1.33; O -0.60 0.90 -2.79; O 1.77 -0.46 -2.37; O 0.60 -1.29 2.66; O 2.84 0.93 0.56; In -0.15 -1.37 -2.87; Zn -2.61 -2.05 -0.46; O -1.43 0.89 2.94", "imaginary_wavenumber_cm⁻¹": 48}, "end": {"hydrogen_is": "H on metal", "hydrogen": [{"nearest_O_Å": 2.499, "its_metals": "Zn at 1.68 Å (4 O), Zn at 1.77 Å (4 O)", "Bader_charge_e": -0.45}]}, "end_over_the_start_eV": {"r²SCAN": 0.71, "HSE06": 0.74, "DD-PBE0": 0.75, "HISS": 0.83, "HSE06, relaxed": 0.73}, "barrier_eV": {"r²SCAN": 0.97, "HSE06": 0.97, "DD-PBE0": 0.98, "HISS": 1.01}, "barrier's_range_across_methods": {"eV": 0.04, "percent_of_their_mean": 4}, "zero-point_change_eV": 0.01, "other_saddles_that_slow_it": [{"over_r²SCAN's_highest_eV": {"r²SCAN": -0.09, "HSE06": -0.17, "DD-PBE0": -0.17, "HISS": -0.24}, "imaginary_wavenumber_cm⁻¹": 44, "zero-point_change_eV": 0.01, "prefactor_THz": {"100 °C": 8.6, "250 °C": 9.9, "400 °C": 11.0}}], "rates": {"100 °C": {"prefactor_THz": 11.0, "log10_of_the_rate_per_second": {"r²SCAN": -0.1, "HSE06": -0.1, "DD-PBE0": -0.2, "HISS": -0.7}, "range_in_decades": 0.6, "H's_rate_over_D's": 0.8}, "250 °C": {"prefactor_THz": 13.0, "log10_of_the_rate_per_second": {"r²SCAN": 3.7, "HSE06": 3.7, "DD-PBE0": 3.7, "HISS": 3.3}, "range_in_decades": 0.4, "H's_rate_over_D's": 0.9}, "400 °C": {"prefactor_THz": 14.0, "log10_of_the_rate_per_second": {"r²SCAN": 5.8, "HSE06": 5.8, "DD-PBE0": 5.8, "HISS": 5.6}, "range_in_decades": 0.3, "H's_rate_over_D's": 0.9}}, "notes": ["At the saddle, a run in relaxed HSE06 failed.", "At the end, in r²SCAN, the highest filled level lies over the conduction edge or within 0.3 eV of it, so in a larger cell the band may take its electrons.", "Its rates, and H's over D's (in r²SCAN), count the other saddle given too, while the barrier and the prefactor beside them are those of r²SCAN's highest alone. A height over it is from single points at both saddles, as the search left them, with spin tested only at a narrow gap."]}]}], "note_on_the_runs": "A run of rough relaxations has up to four, with the time of all and the steps of the longest.", "run_times": ["rough r²SCAN relaxations of a search, in our DFT code, 31 runs (151 atoms): 103 to 1,366 s each on 4 vCPUs (AMD EPYC, Intel Xeon).", "rough r²SCAN bands, with their saddles and descents, in our DFT code, 90 runs (151 atoms): 162 to 5,239 s each on 4 vCPUs (AMD EPYC, Intel Xeon).", "r²SCAN saddle search and single point, in our DFT code, 5 runs (151 atoms): 155 to 409 s each on 8 vCPUs (AMD EPYC, Intel Xeon).", "single points in HSE06, DD-PBE0, HISS, with the search for lower states, in our DFT code, 6 runs (151 atoms): 38 to 45 s each on one H100.", "HSE06 saddle search and single point, in our DFT code, 2 runs (151 atoms): 28 to 31 s each on one H100.", "r²SCAN relaxation and single point, in our DFT code, 3 runs (151 atoms): 199 to 263 s each on 8 vCPUs (AMD EPYC, Intel Xeon).", "HSE06 relaxation and single point, in our DFT code, 3 runs (151 atoms): 22 to 33 s each on one H100.", "the whole cell's rough r²SCAN force constants, by finite differences, in our DFT code, 6 runs (151 atoms): 135 to 165 s each on one H100.", "single points in r²SCAN, HSE06, DD-PBE0, HISS, with the search for lower states, in our DFT code, 2 runs (151 atoms): 38 to 41 s each on one H100."]}